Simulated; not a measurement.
{"formula": "GeSe", "space_group": "Pnma", "property": "the electronic permittivity and Born charges in a chosen functional, on the same structure", "method": {"name": "the electrons' response, starting from the crystal as relaxed in r²SCAN+rVV10", "program": "our DFT code", "settings": {"functional": "hse06"}, "run_in": "HSE06", "by_quantity": ["birefringence: HSE06, on the structure from r²SCAN+rVV10, of the electrons alone, at long wavelengths; in size", "electronic permittivity: HSE06, on the structure from r²SCAN+rVV10", "refractive index: HSE06, on the structure from r²SCAN+rVV10, of the electrons alone, at long wavelengths"], "in_general": "Perturbation theory in the chosen functional, with no U, gives the electrons' response to a uniform field, with local fields and exchange and correlation. The structure and magnetic order stay the ground state's, so a difference between functionals is the electrons' alone. Against about 20 crystals' measurements, the mean permittivity in PBEsol was typically 10% high, in r²SCAN 4% high and in HSE06 2% off, more at narrow gaps. Our DFT code, or in a repeat VASP, gives the permittivity and the Born charges, and our own scripts impose the crystal's symmetry and the charges' sum rule, and take square roots for the indices."}, "caution": "Some of these results are doubtful; see the notes after them.", "structure": {"cell": {"a": 10.957, "b": 3.798, "c": 4.547}, "sites": [["Ge", "4c", 0.1242, 0.25, 0.1164], ["Se", "4c", 0.3518, 0.25, 0.9896]], "relaxed_in": "r²SCAN+rVV10", "starting_structure": "a measured one from the Crystallography Open Database"}, "values": {"electronic_permittivity_in_HSE06": 12.26, "refractive_index_in_HSE06": 3.502, "birefringence_in_HSE06": 0.202}, "notes_on_the_results": {"notes": ["Our DFT code calculated the response to a field by perturbation theory in HSE06, on the structure from r²SCAN+rVV10. The field's k-mesh was a little too coarse. So the response is corrected by two thirds of the change that r²SCAN shows from that mesh to a converged one, since HSE06's electronic permittivity changed by about that share in our tests. Uncorrected, its mean is 12.07.", "Electronic permittivity ε∞, with the ions held: 11.66 along a, 13.08 along b and 12.04 along c, with a mean of 12.26. Well below the gap and above the vibrations, the mean gives a refractive index of 3.502, and the birefringence is 0.202. Light that passes straight through the layers has indices of 3.469 and 3.617, which differ by 0.148.", "Born charges in e, as means over directions: Ge +2.70 (principal values +2.14, +2.90 and +3.05), Se −2.70 (principal values −3.35, −3.05 and −1.70)."], "on_the_method": {"caveats": ["Our DFT code calculated the response to a field by perturbation theory in HSE06, on the structure from r²SCAN+rVV10. The field's k-mesh was a little too coarse. So the response is corrected by two thirds of the change that r²SCAN shows from that mesh to a converged one, since HSE06's electronic permittivity changed by about that share in our tests."]}}, "run_times": {"this_calculation": ["Our DFT code, HSE06 single point (8 atoms, 40 k-points): 39 s on 16 vCPUs (AMD EPYC).", "Our DFT code, HSE06 DFPT permittivity and Born charges with their ground state (8 atoms, 40 k-points): 11 min on 16 vCPUs (Intel Xeon).", "Our DFT code, HSE06 DFPT permittivity and Born charges with their ground state (8 atoms, 216 k-points): 33 min on 32 vCPUs (Intel Xeon).", "Our DFT code, r²SCAN DFPT permittivity and Born charges with their ground state (8 atoms, 40 k-points): 2.6 min on 4 vCPUs (Intel Xeon).", "Our DFT code, r²SCAN DFPT permittivity and Born charges with their ground state, 2 runs (8 atoms): 3.1 min (120 k-points, 288-point k-mesh for the field's response in a reduced basis, 1,440-point k-mesh for the sum of the electric susceptibility) and 4.3 min (216 k-points) on 16 vCPUs.", "Together these used 23 vCPU-hours."]}}